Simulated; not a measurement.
{"formula": "ZnTa2O6", "space_group": "P4_2/mnm", "property": "relaxed structure and ground state", "method": {"name": "r²SCAN", "program": "dft", "spin_orbit_shift_from": {"band gap": "r²SCAN+SOC", "formation energy": "r²SCAN+SOC"}, "in_general": "The crystal is relaxed with density functional theory in a plane-wave PAW code, using r²SCAN, a meta-GGA functional, with spin. DFT starts from a learned potential's guess (PET-MAD or PET-OMat) where that lies near the starting structure, and from the starting structure too where the guess goes far. A few collinear magnetic orders are tried wherever a moment survives, and the relaxation keeps the starting symmetry unless such an order lowers it. All this is at 0 K, for perfectly ordered crystals, without zero-point energy, spin–orbit coupling, a Hubbard U or long-range dispersion forces.", "caveats": ["This is the trirutile form. The usual form is orthorhombic, so a measurement may be of that."]}, "values": {"volume_Å3_per_atom": 11.47, "density_g_per_cm3": 8.42, "formation_energy_eV_per_atom": -2.786, "cohesive_energy_eV_per_atom": 6.61, "band_gap_eV": 3.45, "least_direct_gap_eV": 3.45, "formation_energy_with_spin_orbit_eV_per_atom": -2.783, "band_gap_with_spin_orbit_eV": 3.43, "magnetic_order": "none"}, "structure": {"cell": {"a": 4.739, "c": 9.188}, "sites": [["Zn", "2a", 0, 0, 0], ["Ta", "4e", 0, 0, 0.332], ["O", "4f", 0.3109, 0.3109, 0], ["O", "8j", 0.2957, 0.2957, 0.323]], "relaxed_in": "r²SCAN", "starting_structure": "a calculated one from the Materials Cloud three-dimensional crystals database, as copied in the data set Massive Atomic Diversity", "before_relaxation": {"space_group": "P4_2/mnm", "cell": {"a": 4.741, "c": 9.156}, "sites": [["Zn", "2a", 0, 0, 0], ["Ta", "4e", 0, 0, 0.332], ["O", "4f", 0.3104, 0.3104, 0], ["O", "8j", 0.2954, 0.2954, 0.3232]]}}, "notes_on_the_results": {"notes": ["Relaxed ZnTa₂O₆: space group P4_2/mnm, 18 atoms in the primitive cell, 11.47 Å³ per atom, 8.42 g/cm³", "Neighbours: Zn has 6 O (2 at 2.08 and 4 at 2.13 Å) [ZnO₆ octahedron, angles 80 to 100°]. Ta has 6 O (4 at 1.98 and 2 at 2.00 Å) [TaO₆ octahedron, angles 79 to 97°]. O1 has 2 Ta at 2.00 Å and 1 Zn at 2.08 Å. O2 has 2 Ta at 1.98 Å and 1 Zn at 2.13 Å. The shortest Zn–Ta distance is 3.05 Å and Ta–Ta 3.09 Å.", "Formation energy: −2.786 eV per atom, from hcp Zn (space group P6_3/mmc), bcc Ta (space group Im-3m) and O₂ molecules.", "Magnetism: no moments survive from a start with parallel spins.", "Band gap (r²SCAN): 3.45 eV, direct, at Γ.", "Band gap in r²SCAN, with spin–orbit coupling: 3.43 eV, against 3.45 eV without it. With it the gap is direct, or nearly so.", "In r²SCAN the coupling raises the formation energy by 0.003 eV per atom, to −2.783."]}, "run_times": {"this_calculation": ["r²SCAN single point, 3 runs (18 atoms): from 8 s (36 k-points) to 15 s (192 k-points) on 4 vCPUs (Intel Xeon), summing to 37 s.", "r²SCAN relaxation (18 atoms, 75 k-points, 5 steps): 15 s on 4 vCPUs (Intel Xeon).", "r²SCAN single point with band energies (18 atoms, 75 k-points, bands at 58 k-points): 10 s on 16 vCPUs (Intel Xeon).", "r²SCAN single point with band energies (18 atoms, 75 k-points, bands at 3 k-points): 8 s on 4 vCPUs (Intel Xeon).", "r²SCAN+SOC single point with band energies (18 atoms, 36 k-points, bands at 11 k-points): 6 s on 16 vCPUs (AMD EPYC).", "Together these used 8.3 vCPU-minutes."]}}